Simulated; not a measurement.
{"formula": "SnP4O12", "space_group": "Pbcn", "property": "surface energy and band edges", "of": {"face": "(0 1 0)", "termination": "SnP2O4, with 2 O at 0.19 Å beneath it as cut"}, "method": {"name": "r²SCAN on a slab, with HSE06 for the band edges that are marked so", "program": "dft", "known_error": "In our tests on ten faces, ionisation energies were on average 0.4 eV off in HSE06 and 0.8 in r²SCAN, and up to 1.1 and 1.7 too low (MgO), and seven faces' affinities 0.3 and 0.4 eV off on average, and up to 0.9 and 1.2; the surface energy is untested."}, "notes": ["The cut parts groups that share a corner in the crystal, and leaves the bridging O on only one of them. Such a face may bond again in a way that wasn't found, and lie much lower.", "The band edges are the crystal's own, and leave out the face's states in the gap.", "The cut breaks 3.3 P–O (1.62 Å) and 3.3 Sn–O (2.00 Å) bonds per nm², for the two new faces together.", "The slab is bare and stoichiometric. A learned potential (PET-OMat) chose its cut and starting positions, from which r²SCAN relaxed it, with its middle held. A reconstruction may have been missed.", "The values leave out spin–orbit coupling.", "The remaining notes are on the crystal's structure and ground state.", "The gap in r²SCAN is typically 20 to 30% too narrow, by our tests."], "caution": "Some of these results are doubtful; see the notes after them.", "values": {"surface_energy_J_per_m2": 0.79, "ionisation_energy_eV": 8.75, "electron_affinity_eV": 4.22, "ionisation_energy_hse06_eV": 9.62, "electron_affinity_hse06_eV": 3.93, "gap_at_face_eV": 3.95, "empty_surface_states_below_conduction_bottom_eV": 0.58, "tensile_surface_stress_averaged_over_directions_N_per_m": 0.2, "outer_atoms_move_out_from_slab_middle_A": {"O": {"least": -0.23, "greatest": 0.56}, "Sn": -1.03, "P": -0.62}}, "structure": {"cell": {"a": 13.205, "b": 7.893, "c": 9.172}, "sites": [["Sn", "4c", 0, 0.1621, 0.25], ["P", "8d", 0.1498, 0.3339, 0.0028], ["P", "8d", 0.1475, 0.0422, 0.5178], ["O", "8d", 0.0675, 0.0328, 0.6346], ["O", "8d", 0.0708, 0.3295, 0.1224], ["O", "8d", 0.1201, 0.1521, 0.3895], ["O", "8d", 0.1353, 0.436, 0.8732], ["O", "8d", 0.1749, 0.1391, 0.9602], ["O", "8d", 0.2462, 0.1164, 0.5886]], "relaxed_in": "r²SCAN", "starting_structure": "a calculated one from the Materials Project", "slab": {"atoms": 204, "thickness_A": 23.7, "surface_cell": {"a": 9.17, "b": 13.2, "gamma": 90.0}}}, "ground_state": {"method": "r²SCAN", "program": "dft", "energy_above_hull_meV_per_atom": 19, "magnetic_order": "none"}, "notes_on_the_results": {"notes": ["Relaxing moves O atoms by up to 2.2 Å, so the values are of a face that has rearranged, and may no longer end as it was cut.", "Another cut of this face, which the learned potential puts about as low or lower, wasn't calculated to the end or failed a check."]}, "run_times": {"this_property": ["The learned potential PET-OMat, first guess at the structure, which DFT may not use (68 atoms): 24 s on 4 vCPUs (AMD EPYC).", "The learned potential PET-OMat, screening and relaxations of candidate slabs, 6 runs: from 8 s (at most 128 atoms) to 16 min (at most 200 atoms, 7 faces) on 16 vCPUs, summing to 31 min.", "r²SCAN relaxation in a fixed cell (136 atoms, 6 k-points, cell with vacuum, 9 steps): 10 s on one H100 GPU.", "r²SCAN relaxation in a fixed cell, 5 runs (cell with vacuum): from 1.9 min (136 atoms, 4 k-points, 11 steps) to 11 min (204 atoms, 4 k-points, 29 steps) on 16 vCPUs (Intel Xeon), summing to 24 min.", "r²SCAN single point, 4 runs: from 22 s (68 atoms, 18 k-points) to 1.9 min (136 atoms, 6 k-points, cell with vacuum) on 4 vCPUs, summing to 4.6 min.", "r²SCAN single point, 7 runs (cell with vacuum): from 25 s (136 atoms, 2 k-points) to 2.2 min (204 atoms, 6 k-points) on 16 vCPUs (Intel Xeon), summing to 8.2 min.", "r²SCAN single point with band energies, 3 runs: from 10 s (68 atoms, 8 k-points, bands at 1 k-point) to 5.8 min (204 atoms, 6 k-points, bands at 12 k-points, cell with vacuum) on 16 vCPUs (Intel Xeon), summing to 12 min.", "HSE06 single point (68 atoms, 8 k-points): 42 s on 32 vCPUs (Intel Xeon).", "HSE06 single point, 2 runs (136 atoms, 2 k-points, cell with vacuum): 2.4 to 3.8 min each on 16 vCPUs (Intel Xeon).", "Together these used 22 vCPU-hours and 10 s of an H100.", "These runs were for 4 cuts of its faces together."]}}